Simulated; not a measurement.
{"formula": "V2PdPt3", "space_group": "Pmm2", "property": "magnetic ground state among collinear orders", "method": {"name": "r²SCAN", "program": "dft", "known_error": "On metals of V to Ni other than oxides and halides in our tests, it told rightly whether a magnet has a net moment or is an antiferromagnet in 82 of 96, made strong magnets' net moments 14% too large on average, and gave moments to 13 of 22 that have no magnetic order. Its competing phases and elements may have used any of our builds. Put on one zero, their energies agreed within 0.13 meV per atom in nine of ten, but about one magnetic run in fifty ended in another state."}, "notes": ["The moments are spins alone, and a site's is that within a sphere whose radius is about 0.4 of its atom's shortest bond.", "A label such as V1 counts that element's sites, in the structure's order.", "The values with spin–orbit coupling rest on a further run, with no atom moved and the spins started along c. All the others leave it out.", "Plain r²SCAN's moments in the antiferromagnetic metals that we tested were about right where the measured ones are large, but 1 to 2 μB too high where those are about 2 μB or less. Plain r²SCAN also gives moments, small or large, to many metals that have no magnetic order."], "caution": "Some of these results are doubtful; see the notes after them.", "values": {"magnetic_order": "antiferromagnetic", "kind_of_order_is_decided_in_this_method": true, "net_moment_μB_per_formula_unit": 0.0, "site_moments_μB": {"V1": [1.18, -1.18], "V2": [1.22, -1.22], "Pd": [0.06, -0.06], "Pt1": [0.06, -0.06], "Pt2": [0.07, -0.07], "Pt3": [0.07, -0.07]}, "with_spin_orbit": {"sizes_of_spin_moments_μB": {"V": 1.19}}, "without_it_on_the_same_k_points": {"sizes_of_spin_moments_μB": {"V": 1.21}}, "list_of_orders": [{"order": "the ground state's order (spins opposed in all of the V1–V1 pairs at 2.77 Å, all of the V2–V2 pairs at 2.77 Å, all of the V1–V1 pairs at 3.75 Å, all of the V2–V2 pairs at 3.75 Å and half of the V1–V2 pairs at 4.79 Å)", "energy_meV_per_magnetic_atom": -38}, {"order": "spins opposed in all of the V1–V1 pairs at 2.77 Å, all of the V2–V2 pairs at 2.77 Å, none of the V1–V1 pairs at 3.75 Å, all of the V2–V2 pairs at 3.75 Å and half of the V1–V2 pairs at 4.79 Å", "energy_meV_per_magnetic_atom": -27}, {"order": "spins opposed in none of the V1–V1 pairs at 2.77 Å, all of the V2–V2 pairs at 2.77 Å, all of the V1–V1 pairs at 3.75 Å, all of the V2–V2 pairs at 3.75 Å and half of the V1–V2 pairs at 4.79 Å", "energy_meV_per_magnetic_atom": -26}, {"order": "spins opposed in none of the V1–V1 pairs at 2.77 Å, none of the V2–V2 pairs at 2.77 Å, none of the V1–V1 pairs at 3.75 Å, none of the V2–V2 pairs at 3.75 Å and all of the V1–V2 pairs at 4.79 Å", "energy_meV_per_magnetic_atom": 0}]}, "structure": {"cell": {"a": 2.731, "b": 3.822, "c": 8.335}, "sites": [["V", "1a", 0, 0, 0], ["V", "1d", 0.5, 0.5, 0.4995], ["Pd", "1a", 0, 0, 0.6648], ["Pt", "1a", 0, 0, 0.3422], ["Pt", "1d", 0.5, 0.5, 0.1624], ["Pt", "1d", 0.5, 0.5, 0.836]], "relaxed_in": "r²SCAN", "starting_structure": "a calculated one from the Open Quantum Materials Database"}, "ground_state": {"method": "r²SCAN", "program": "dft", "energy_above_hull_meV_per_atom": 5}, "notes_on_the_results": {"notes": ["By their coarse meshes of k-points, the list's energies can be several meV off.", "Spins are opposed in all of the V1–V1 pairs at 2.73 Å and in all of the V2–V2 pairs at 2.73 Å. The spins form alternating (110) layers, 2.2 Å apart.", "This is the lowest state found from 13 collinear starts. The list's distances and energies, per V, are from rougher runs with fewer k-points, on the structure relaxed from parallel spins. With the two compared states relaxed and with the full k-points, this state lies 55 meV per V below the state that parallel spins led to. Some spins of a parallel start turned over by themselves, so there is no relaxed parallel state to compare with. The list leaves out further states, from −22 up."]}}